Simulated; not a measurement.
{"formula": "GaAs", "space_group": "F-43m", "property": "a dopant's or impurity's charge states, levels and formation energy", "of": {"defect": "interstitial K"}, "series": ["Guests between the atoms in GaAs (F-43m)", "K between the atoms in different crystals"], "results": {"r²SCAN": {"method": {"name": "r²SCAN supercell at one k-point, searched from several starting structures in PBEsol, corrected for its size, and set against HSE06's band edges, with the energies of the states that are stable or nearly so from a larger supercell of 128 atoms at four k-points", "program": "VASP 6.6.1 for the supercells and the alignment of the band edges, and our DFT code for the host's permittivities, gap in HSE06 and competing phases, with our own scripts for the search, the relaxations and the size correction", "known_error": "As it's run here, against 10 measured levels of interstitials (all in Si or Ge), this method was 0.08 eV off on average, or 7% of the gap (18% at worst), where guessing mid-gap is 27% off. Any that it didn't find in the gap (2) count as at its edge. That passed our mark. The tests of the method as it's run here weren't blind: the calculation, and our rules for which values count, were refined after results on those cases had been seen, though nothing was fitted to them. Formation energies were checked only for 8 interstitial 3d metals in Si, and were 0.43 eV (16%) from measured ones on average, and mostly too low.", "formation_energies": "They are VASP's, all raised by 0.01 eV, which is our DFT code's difference from it on single points at a charge of +1, each with its own elements. That is because VASP's PAW files here are lighter."}, "values": {"host_band_gap_in_HSE06_eV": 1.36, "stable_charges": [1, 0], "transition_levels": [{"charges": "+1/0", "rests_on": "a hydrogen-like model with r²SCAN's band mass", "above_valence_band_eV": 1.35, "below_conduction_band_eV": 0.01, "kind": "shallow donor"}], "formation_energy_with_fermi_level_at_valence_band_top_eV": {"+1": 2.58, "0": 3.93}, "formation_energy_with_fermi_level_in_mid_gap_eV": 3.26, "growth_for_these_energies": {"favours_the_defect": "most", "chemical_potentials_from_elements_at_0_K_eV": {"K": -0.81}, "in_equilibrium_with": ["solid K₃Ga₁₃ from the Materials Project", "solid K₃Ga₃As₄ from the Materials Project"]}}, "bader_charges": {"method": "Bader's partition of r²SCAN's density in our DFT code, on VASP's structures and spins, in units of e. They are usually much smaller than formal charges.", "by_the_cell's_charge": {"+1": {"guest": 0.6, "nearest_neighbours": [{"element": "Ga", "count": 4, "mean_charge": 0.7, "in_the_perfect_crystal": 0.77}, {"element": "As", "count": 6, "mean_charge": -0.79, "in_the_perfect_crystal": -0.77}]}}}, "second_code": {"method": "Our DFT code repeated the stable states in r²SCAN as single points on VASP's structures and spins, with its own PAW files and its own energies of the elements. It then searched each for a lower electronic state, with the spin free and the atoms held. The structures, the band edges, any change in a larger supercell and any hydrogen-like estimate are taken from the first calculation, so those aren't checked.", "formation_energy_from_the_elements_in_mid_gap": {"VASP_eV": 2.44, "dft_eV": 2.45, "difference_as_percent": 0.2}, "search_by_charge": {"+1": "It found no state more than 0.05 eV lower."}}}, "HSE06": {"method": {"name": "HSE06 supercell at one k-point, with the atoms relaxed from where r²SCAN left them after a search in PBEsol, and corrected for its size, with r²SCAN's changes of energy in a larger supercell of 128 atoms at four k-points", "program": "Our DFT code, after the semilocal runs in VASP 6.6.1, with our own scripts for the search, the relaxations and the size correction", "known_error": "As it's run here, against 9 measured levels of interstitials (all in Si or Ge), this method was 0.13 eV off on average, or 12% of the gap (28% at worst), where guessing mid-gap is 26% off. Any that it didn't find in the gap (2) count as at its edge. That missed our pass mark, since it lacked over a fifth of the levels. It gave no value for 1 more. The tests of the method as it's run here weren't blind: the calculation, and our rules for which values count, were refined after results on those cases had been seen, though nothing was fitted to them."}, "values": {"host_band_gap_eV": 1.36, "stable_charges": [1, 0], "transition_levels": [{"charges": "+1/0", "rests_on": "a hydrogen-like model with r²SCAN's band mass", "above_valence_band_eV": 1.36, "below_conduction_band_eV": 0.0, "kind": "shallow donor"}]}}, "DD-RSH-CAM": {"method": {"name": "DD-RSH-CAM supercell at one k-point, with the atoms relaxed from where r²SCAN left them after a search in PBEsol, and corrected for its size, with r²SCAN's changes of energy in a larger supercell of 128 atoms at four k-points", "program": "Our DFT code, after the semilocal runs in VASP 6.6.1, with our own scripts for the search, the relaxations and the size correction", "known_error": "As it's run here, against 9 measured levels of interstitials (all in Si or Ge), this method was 0.23 eV off on average, or 20% of the gap (54% at worst), and mostly too high, where guessing mid-gap is 26% off. Any that it didn't find in the gap (2) count as at its edge. That missed our pass mark, since it lacked over a fifth of the levels. It gave no value for 1 more. The tests of the method as it's run here weren't blind: the calculation, and our rules for which values count, were refined after results on those cases had been seen, though nothing was fitted to them."}, "values": {"host_band_gap_eV": 1.57, "stable_charges": [1, 0], "transition_levels": [{"charges": "+1/0", "rests_on": "a hydrogen-like model with r²SCAN's band mass", "above_valence_band_eV": 1.57, "below_conduction_band_eV": 0.0, "kind": "shallow donor"}]}}}, "agreement": "The functionals r²SCAN, HSE06 and DD-RSH-CAM agree that this defect can turn positive (a donor level), and that it is stable at a charge of +1 and 0. A level counts here however deep it is, and needn't dope the crystal. The one level that can be compared is (+1/0): r²SCAN, HSE06 and DD-RSH-CAM make it shallow by the same hydrogen-like model, and differ by 1% of the gap. These results aren't independent: the hybrids start from r²SCAN's structures and spins, or from each other's, and try no other charge, and r²SCAN takes HSE06's band edges.", "formation_energy_from_the_elements_in_mid_gap": {"about": "The guest comes from its element at 0 K, and any atom that it replaces returns to its own, so no compound limits their chemical potentials. The Fermi level is in the middle of HSE06's gap, and each method has its own lowest charge there. The elements have r²SCAN's structures and magnetic orders in each method, but for weak moments and moves worth under 0.05 eV, and any change that r²SCAN found in a larger supercell is added in each. Unless it's noted otherwise, the r²SCAN and rev-vdW-DF2 values are VASP's, shifted by our DFT code's difference from it on single points in r²SCAN. The HSE06 value comes from the same code and supercells as its levels, with no dispersion forces. The rev-vdW-DF2 value comes from single points in VASP on r²SCAN's structures and spins, at each charge within 0.5 eV of the lowest in r²SCAN. HSE06's and rev-vdW-DF2's formation energies haven't been checked against measurements.", "r²SCAN": {"program": "VASP, shifted towards our DFT code", "charge": 1, "energy_eV": 2.45}, "HSE06": {"program": "our DFT code", "charge": 1, "energy_eV": 2.66, "by_charge_with_fermi_level_at_valence_band_top_eV": {"+1": 1.98}}, "rev-vdW-DF2": {"program": "VASP, shifted towards our DFT code", "charge": 1, "energy_eV": 2.31}, "agreement": {"on_the_sign": "they agree", "spread_eV": 0.35, "spread_as_percent_of_the_mean_size": 14}}, "explaining_quantities": {"about": "These are for the first supercell, and the charges that came out stable, except those whose energy is only an estimate. Each functional relaxes from the last one's structure, and stops once it's predicted to gain under 8 meV more (16 in r²SCAN, after its first step), so distances may be a few hundredths of an Å off its own minimum, or still the last one's. One k-point can split bonds that should be equal, by as much as 6% for a soft centre in a narrow gap, and so a splitting of that size doesn't show a real distortion. A guest's move off its site may be false too. Orbitals are Kohn–Sham ones at the supercell's one k-point, which misses the band edges, and count from that functional's own valence-band top with no correction for the cell's charge, so they aren't transition levels. The nearest atoms needn't all be bonded.", "host_band_edges_on_r²SCAN's_structure_with_the_mean_potentials_aligned": {"r²SCAN": {"valence_band_top_eV": 0.0, "conduction_band_bottom_eV": 0.93}, "HSE06": {"valence_band_top_eV": -0.17, "conduction_band_bottom_eV": 1.19}}, "host_static_permittivity_in_r²SCAN_principal_values": [13.6, 13.6, 13.6], "r²SCAN": {"moments_and_shares": "within VASP's atomic spheres", "by_charge": {"+1": {"nearest_atoms_Å": {"Ga": [2.68, 2.68, 2.69, 2.69], "As": [2.91, 2.92, 2.92, 2.92, 2.92, 2.93]}, "largest_move_of_a_host_atom_Å": 0.25, "the_cell's_moment_μB": 0, "highest_filled_orbital": {"eV": -0.14, "percent_on_the_guest": 0}, "lowest_empty_orbital": {"eV": 1.77, "percent_on_the_guest": 1}}}}, "HSE06": {"moments_and_shares": "Hirshfeld's and Voronoi's, in our DFT code", "by_charge": {"+1": {"nearest_atoms_Å": {"Ga": [2.69, 2.69, 2.7, 2.7], "As": [2.9, 2.9, 2.9, 2.9, 2.91, 2.91]}, "largest_move_of_a_host_atom_Å": 0.25, "the_cell's_moment_μB": 0, "highest_filled_orbital": {"eV": -0.21, "percent_on_the_guest": 0}, "lowest_empty_orbital": {"eV": 2.22, "percent_on_the_guest": 1}}}}, "DD-RSH-CAM": {"moments_and_shares": "Hirshfeld's and Voronoi's, in our DFT code", "by_charge": {"+1": {"nearest_atoms_Å": {"Ga": [2.69, 2.69, 2.7, 2.7], "As": [2.89, 2.9, 2.9, 2.9, 2.9, 2.91]}, "largest_move_of_a_host_atom_Å": 0.25, "the_cell's_moment_μB": 0, "highest_filled_orbital": {"eV": -0.2, "percent_on_the_guest": 0}, "lowest_empty_orbital": {"eV": 2.3, "percent_on_the_guest": 1}}}}}, "structure": {"host": {"relaxed_in": "r²SCAN", "relaxed_by": "our DFT code", "cell": {"a": 5.668}, "sites": [["Ga", "4a", 0, 0, 0], ["As", "4c", 0.25, 0.25, 0.25]], "starting_structure": "a measured one from the Crystallography Open Database"}, "defect_in_r²SCAN": {"supercell_vectors_Å": [[-8.502, 0.0, 8.502], [0.0, 8.502, 8.502], [-8.502, 8.502, 0.0]], "the_16_nearest_atoms_from_the_guest_by_charge_Å": {"+1": [["Ga", -1.54, -1.56, 1.55], ["Ga", 1.54, -1.55, -1.55], ["Ga", -1.56, 1.54, -1.55], ["Ga", 1.55, 1.56, 1.55], ["As", 0.0, 2.91, 0.0], ["As", 2.92, -0.01, 0.0], ["As", -2.92, -0.02, 0.0], ["As", 0.01, -0.01, 2.92], ["As", 0.0, -0.01, -2.92], ["As", 0.01, -2.93, 0.0], ["Ga", -1.43, 4.26, 1.43], ["Ga", 1.43, 4.26, -1.43], ["Ga", -1.43, 1.41, 4.27], ["Ga", -4.27, 1.41, 1.43], ["Ga", 4.27, 1.41, -1.43], ["Ga", 1.43, 1.41, -4.28]]}}}, "notes": {"on all the methods": ["Charges from +1 to −1 were calculated, in a supercell of 54 atoms whose images lie 12.0 Å apart. There, at one mean-value k-point, away from Γ, VASP relaxed 20 defect structures with PBEsol, and then, with r²SCAN, the best at each charge that the defect held. A relaxation stops, often at its first step in the second functional, once it is predicted to gain under 4 meV more in the first or 8 meV in the second (16 after its first step), and that gain is counted. One that runs out of steps may have up to 50 meV left. The size correction (after Kumagai and Oba) uses a static permittivity of 13.6. Of the structures in PBEsol, 12 began from random places, at a charge of +1. Where PBEsol left other forms near the best there, the lowest few were relaxed in r²SCAN too. That stage found no clearly lower state that is counted.", "Only its likeliest places and some random ones were calculated, so a lower one may have been missed.", "A guest that takes a host atom's site, and leaves that atom between the others, can count as this defect too, but the search often misses such forms. The values aren't compared with those of the two as separate defects, which may cost less.", "Only the nearest neighbours are listed, so longer bonds may be left out.", "Every value leaves out spin–orbit coupling, which in r²SCAN narrows the host's gap by 0.11 eV (11%).", "The host was relaxed with its symmetry kept. On a coarser k-mesh that both codes took, VASP's gap with the supercell's PAW files differs from our DFT code's in HSE06 by −0.016 eV (−1.2%), and in DD-RSH-CAM by −0.075 eV (−4.7%). The conduction-band bottom is set by our DFT code's gap, so depths below it from VASP's cells would change by as much against VASP's own.", "DD-RSH-CAM's share of exact exchange comes from the electronic permittivity in r²SCAN, and wasn't made self-consistent. Fitted to the screening in the random-phase approximation on r²SCAN's bands, its inverse range is 1.20 Å⁻¹.", "The search can still miss a lower structure. In 91 settled defects of a random sample, twelve further random starting structures at each charge that they held lowered the least energy at some Fermi level by over 0.1 eV in 11, in r²SCAN's first supercell. The median of those falls was 0.4 eV (17% of the gap), and the largest 1.9 eV. Counting unstable charges too, 27 of 424 states fell by over 0.1 eV. This record's values include no such further random structures.", "To scale any error here, 0.1 eV is 7.4% of this crystal's gap in HSE06. The tests and other runs of ours that the methods' notes cite mostly used earlier builds of the programs."], "on r²SCAN": ["Aligned by the mean electrostatic potential, HSE06's valence-band top lies 0.17 eV below r²SCAN's, and its conduction-band bottom 0.25 eV above r²SCAN's, whose gap is 0.93 eV with the supercell's settings. Unless it is said below, a deep level stays put while those edges move, so its depth changes by that edge's shift.", "With r²SCAN, VASP also relaxed the states that are stable or nearly so in a larger supercell, of 128 atoms whose images lie 16.0 Å apart, and corrected them likewise. That changed their energies by −0.09 eV at +1. In that cell they and the perfect crystal were last relaxed with four k-points in place of one, which by itself changed their energies by up to 0.01 eV. The results include those changes, while the structures are the first cell's. Any other charge takes the change of the nearest one that was repeated. Counting from the valence-band top, the first cell alone gave (+1/0) shallow, under 0.01 eV from the conduction-band bottom by a hydrogen-like model.", "The level (+1/0) is shallow: no deeper state of its electron was found by a search that began in PBEsol, and a hydrogen-like model with a calculated band mass of 0.072 free-electron masses binds it by under 0.01 eV.", "At a charge of +1, it has 4 Ga at 2.69 Å and 6 As at 2.92 Å.", "From its element at 0 K, whatever else that would form, it costs 0.81 eV less.", "The chemical potentials rest on energies at 0 K in r²SCAN, by our DFT code, of the elements, the host and any competing phases, each relaxed within its symmetry and searched for lower magnetic states in small cells. Those phases were picked from lists of known and predicted crystals by earlier calculations and learned potentials' estimates, so one may have been missed. Unmeasured cells that seem to be only the host with a little of the guest weren't counted."], "on HSE06": ["Our DFT code then relaxed the perfect cell and two of the defect's structures in HSE06, on the same lattice. The perfect cell's atoms hardly moved. The valence-band top is the perfect cell's highest level, moved by HSE06's step from its k-point to the true top, and the gap of 1.4 eV is HSE06's by our DFT code.", "At each structure's end our DFT code searched for a lower electronic state, with the net spin free. The atoms were held in that search, so it can miss a state that is lower only once they have moved. For the states that count it found none more than 0.03 eV lower.", "With r²SCAN, VASP also relaxed the states that are stable or nearly so in a larger supercell, of 128 atoms whose images lie 16.0 Å apart, and corrected them likewise. That changed their energies by −0.09 eV at +1. In that cell they and the perfect crystal were last relaxed with four k-points in place of one, which by itself changed their energies by up to 0.01 eV. HSE06 wasn't run in that cell, and its energies at those charges are given the same changes. Any other charge takes the change of the nearest one that was repeated.", "As the Fermi level rises through the gap, the defect's charge goes from +1 to 0. (+1/0) is shallow: no deeper state of its electron was found, and a hydrogen-like model with a calculated band mass of 0.072 free-electron masses binds it by under 0.01 eV. No negative state was found to be stable in the gap.", "Counting from the valence-band top, the study from r²SCAN's energies, in the same gap, has (+1/0) shallow, under 0.01 eV from the conduction-band bottom by a hydrogen-like model.", "At a charge of +1, it has 4 Ga at 2.69 Å and 6 As at 2.90 Å.", "The defect's own relaxation in HSE06 gained 0.01 eV at +1 and 0.01 eV at 0.", "A shallow level's depth isn't the hybrid's own, since the model takes the mass and permittivity that the study in r²SCAN used."], "on DD-RSH-CAM": ["Our DFT code then relaxed the perfect cell and two of the defect's structures in DD-RSH-CAM, on the same lattice. The perfect cell's atoms hardly moved. The valence-band top is the perfect cell's highest level, moved by DD-RSH-CAM's step from its k-point to the true top, and the gap of 1.6 eV is DD-RSH-CAM's by our DFT code. DD-RSH-CAM's share of exact exchange falls from 100% at short range to 9% at long range, which is the inverse of the crystal's electronic permittivity, and is half way between at 0.4 Å.", "At each structure's end our DFT code searched for a lower electronic state, with the net spin free. The atoms were held in that search, so it can miss a state that is lower only once they have moved. For the states that count it found none more than 0.03 eV lower.", "With r²SCAN, VASP also relaxed the states that are stable or nearly so in a larger supercell, of 128 atoms whose images lie 16.0 Å apart, and corrected them likewise. That changed their energies by −0.09 eV at +1. In that cell they and the perfect crystal were last relaxed with four k-points in place of one, which by itself changed their energies by up to 0.01 eV. DD-RSH-CAM wasn't run in that cell, and its energies at those charges are given the same changes. Any other charge takes the change of the nearest one that was repeated.", "As the Fermi level rises through the gap, the defect's charge goes from +1 to 0. (+1/0) is shallow: no deeper state of its electron was found, and a hydrogen-like model with a calculated band mass of 0.072 free-electron masses binds it by under 0.01 eV. No negative state was found to be stable in the gap.", "Counting from the valence-band top, the study from r²SCAN's energies, in HSE06's gap of 1.4 eV, has (+1/0) shallow, under 0.01 eV from the conduction-band bottom by a hydrogen-like model.", "At a charge of +1, it has 4 Ga at 2.69 Å and 6 As at 2.90 Å.", "The defect's own relaxation in DD-RSH-CAM gained 0.02 eV at +1 and 0.01 eV at 0.", "A shallow level's depth isn't the hybrid's own, since the model takes the mass and permittivity that the study in r²SCAN used."]}, "run_times": ["HSE06 single point, with a search for lower states, in our DFT code (54 atoms): 153 s on 8 vCPUs (AMD EPYC).", "HSE06 relaxation, with a search for lower states, in our DFT code (54 atoms): 97 s on 8 vCPUs (AMD EPYC).", "HSE06 band edges of the host in our DFT code (2 atoms): 4 s on 16 vCPUs (AMD EPYC).", "HSE06 relaxation, with a search for lower states, in our DFT code, 2 runs (55 atoms): 18 to 22 s each on one H200.", "DD-RSH-CAM single point, with a search for lower states, in our DFT code (54 atoms): 197 s on 8 vCPUs (AMD EPYC).", "DD-RSH-CAM relaxation, with a search for lower states, in our DFT code (54 atoms): 93 s on 8 vCPUs (AMD EPYC).", "DD-RSH-CAM band edges of the host in our DFT code (2 atoms): 6 s on 16 vCPUs (AMD EPYC).", "DD-RSH-CAM relaxation, with a search for lower states, in our DFT code, 2 runs (55 atoms): 25 to 28 s each on one H200.", "HSE06 single point of a reference in our DFT code (1 atoms): 9 s on 8 vCPUs (AMD EPYC).", "r²SCAN single point, with a search for lower states, in our DFT code, 2 runs (54 to 55 atoms): 32 to 72 s each on 8 vCPUs (AMD EPYC, Intel Xeon).", "r²SCAN single point of a reference in our DFT code (1 atoms): 6 s on 8 vCPUs (Intel Xeon)."]}